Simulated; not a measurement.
{"formula": "La8RhIr3Au4", "space_group": "R-3m", "property": "electric field gradients and quadrupole couplings", "method": {"name": "r²SCAN", "program": "dft", "known_error": "In our tests on 74 crystals, 83 quadrupole couplings of various elements lay typically 10% from the measured ones, and within 25% four times in five, though small ones can be far off."}, "notes": ["Spin–orbit coupling is left out, which can move the gradients at and beside Ir and Au. In our tests it moved some heavy elements' by next to nothing, and Bi's in Bi₂Se₃ by over half."], "caution": "Some of these results are doubtful; see the notes after them.", "values": {"sites": null}, "structure": {"cell": {"a": 8.462, "c": 21.608}, "sites": [["La", "6c", 0, 0, 0.2609], ["La", "18h", 0.1661, 0.8339, 0.5941], ["Rh", "3a", 0, 0, 0], ["Ir", "9e", 0.5, 0, 0], ["Au", "3b", 0, 0, 0.5], ["Au", "9d", 0.5, 0, 0.5]], "relaxed_in": "r²SCAN", "starting_structure": "a calculated one from the Alexandria database"}, "ground_state": {"method": "r²SCAN", "program": "dft", "energy_above_hull_meV_per_atom": 39, "magnetic_order": "none"}, "notes_on_the_results": {"notes": ["The gradients are for atoms at rest. Vzz is the tensor's principal value of largest size, in 10²¹ V/m², and η its asymmetry. C_Q is the size of eQVzz/h, for ¹⁹⁷Au, which has spin 3/2 and Q = +547 mb (Stone, IAEA, INDC(NDS)-0833, 2021). A site's number counts its element's sites in the structure's order. None is given as a value, since a gradient at Au didn't settle.", "The gradient at Au1 didn't settle, since its Vzz of about +0.54 changes by 0.16 on a coarser mesh of k-points.", "At Au2, Vzz = +1.28 at 46° to its shortest bond (to La) and η = 0.27, so ¹⁹⁷Au has C_Q = 17.0 MHz and its NQR line at 8.58 MHz. A coarser mesh of k-points changes it by 18%.", "By Löwdin's projections, Au2's d orbitals hold 9.66 electrons, and dxy + dx²−y² − (dxz + dyz)/2 − dz² is +0.02, with z along the axis of Vzz. These counts move charge from anions to cations, so they compare only between sites with like neighbours, and to about 0.03 electron. A positive imbalance makes Vzz more positive, but uneven p orbitals, which aren't counted, often outweigh it.", "Vzz at other sites: La1 −0.26, La2 +0.82, Rh −1.77, Ir −4.31.", "At another element's site that isn't called unsure, a coarser mesh of k-points may change the gradient by up to a quarter, or by 0.04 × 10²¹ V/m² where it is small."]}, "run_times": {"this_property": ["r²SCAN single point with electric field gradients, 2 runs (16 atoms, 800 eV cutoff): 54 s (6×6×6 k-mesh) and 2.5 min (432 k-points) on 16 vCPUs (Intel Xeon).", "r²SCAN single point (16 atoms, 8×8×8 k-mesh): 34 s on 16 vCPUs (Intel Xeon).", "Together these used 64 vCPU-minutes."]}}